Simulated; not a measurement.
{"formula": "La2Pd3Zn4In", "space_group": "P-4m2", "property": "electric field gradients and quadrupole couplings", "method": {"name": "r²SCAN", "program": "our DFT code", "known_error": "In our tests on 74 crystals, 83 quadrupole couplings of various elements lay typically 10% from the measured ones, and within 25% four times in five, though small ones can be far off."}, "notes": ["The gradients are for atoms at rest. Vzz is the tensor's principal value of largest size. A coupling is the size of eQVzz/h, for the isotope's tabulated quadrupole moment Q (Stone, IAEA, INDC(NDS)-0833, 2021). A site's number counts its element's sites in the structure's order.", "Spin–orbit coupling is left out, which can move the gradients at and beside In. In our tests it moved some heavy elements' by next to nothing, and Bi's in Bi₂Se₃ by over half."], "caution": "Some of these results are doubtful; see the notes after them.", "structure": {"cell": {"a": 4.208, "c": 11.334}, "sites": [["La", "2g", 0, 0.5, 0.2602], ["Pd", "1a", 0, 0, 0], ["Pd", "2g", 0, 0.5, 0.6307], ["Zn", "1c", 0.5, 0.5, 0.5], ["Zn", "1d", 0, 0, 0.5], ["Zn", "2g", 0, 0.5, 0.8559], ["In", "1b", 0.5, 0.5, 0]], "relaxed_in": "r²SCAN", "starting_structure": "a calculated one from the Alexandria database"}, "values": {"sites": {"La": {"Vzz_1e21_V_per_m2": 3.51, "asymmetry": 0.04, "isotope": "139La", "quadrupole_coupling_size_MHz": 17.5, "highest_NQR_line_MHz": 3.74}, "Pd1": {"Vzz_1e21_V_per_m2": -2.27, "asymmetry": 0.0, "isotope": "105Pd", "quadrupole_coupling_size_MHz": 36.2, "highest_NQR_line_MHz": 10.9}, "Pd2": {"Vzz_1e21_V_per_m2": -7.55, "asymmetry": 0.03, "isotope": "105Pd", "quadrupole_coupling_size_MHz": 121, "highest_NQR_line_MHz": 36.1}, "Zn1": {"Vzz_1e21_V_per_m2": -0.35, "asymmetry": 0.0, "isotope": "67Zn", "quadrupole_coupling_size_MHz": 1.03, "highest_NQR_line_MHz": 0.309}, "Zn2": {"Vzz_1e21_V_per_m2": -0.05, "asymmetry": 0.0, "isotope": "67Zn", "quadrupole_coupling_size_MHz": 0.133, "highest_NQR_line_MHz": 0.04}, "Zn3": {"Vzz_1e21_V_per_m2": -3.24, "asymmetry": 0.24, "isotope": "67Zn", "quadrupole_coupling_size_MHz": 9.56, "highest_NQR_line_MHz": 2.84}, "In": {"Vzz_1e21_V_per_m2": -7.72, "asymmetry": 0.0, "Vzz_axis": "along c", "isotope": "115In", "quadrupole_coupling_size_MHz": 144, "highest_NQR_line_MHz": 24.0}}}, "ground_state": {"method": "r²SCAN", "program": "our DFT code", "energy_above_hull_meV_per_atom": 56, "magnetic_order": "none"}, "notes_on_the_results": {"notes": ["By Löwdin's projections, In's p orbital along the axis of Vzz holds 1.04 electrons, and the two across it 0.88 each on average. These counts move charge from anions to cations, so they compare only between sites with like neighbours, and to about 0.03 electron. In our tests an imbalance of under 0.2 electron followed the gradient poorly.", "The gradient at Pd1 and Pd2 is what is left of large parts that cancel. In our repeats of gradients over 0.3 × 10²¹ V/m² that passed our other checks, our DFT code's and VASP's sizes differed by over a quarter at 3 of 36 sites of Pd and 12 of 55 of Pt.", "At La, Pd1, Pd2, Zn1, Zn2 and Zn3, a coarser mesh of k-points may change the gradient by up to a quarter, or by 0.04 × 10²¹ V/m² where it is small."]}, "run_times": {"this_property": ["Our DFT code, r²SCAN single point with electric field gradients, 2 runs (10 atoms): 19 s (968 k-points) and 31 s (1,960 k-points) on 16 vCPUs (AMD EPYC).", "Our DFT code, r²SCAN single point (10 atoms, 432 k-points): 53 s on 4 vCPUs (AMD EPYC).", "Together these used 17 vCPU-minutes."]}}